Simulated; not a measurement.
{"formula": "MgSiO3", "space_group": "Cmcm", "property": "phonon spectrum", "method": {"name": "harmonic phonons by finite displacements in r²SCAN", "program": "The DFT code for the forces and phonopy 4.13 for the interpolation, with our own scripts for the force constants and sums", "known_error": "In our tests of r²SCAN on insulators without moments, the highest optical frequency at Γ, without any longitudinal shift, was typically 1.3% from the measured one (91 crystals) and the entropy at 298 K 1.2% (62), with nine in ten within about 6 and 4%, but one soft polar mode was 30% too low."}, "notes": ["The force constants are from frozen waves at 12 distinct wavevectors, on a superlattice that is at least 10 Å across.", "The LO–TO splitting is from Born charges and ε∞ found by perturbation theory with r²SCAN.", "The optical frequencies at Γ are without the shift of the longitudinal modes.", "The sums over the modes are given whether or not the crystal survives to each temperature, and leave out anharmonicity and thermal expansion.", "An instability between the calculated wavevectors could be missed, as could a weak one to a uniform strain.", "The Debye temperature is that of a Debye spectrum with the same mean frequency, and can lie far from the usual one, which rests on the sound waves.", "The dispersion's lines are in the reciprocal axes of the conventional cell, and run from Γ up to the wave that doubles the primitive cell. A point with * is interpolated, which is least sure for the lowest branches, and can make a real mode imaginary. At ζ = 0 the longitudinal modes have their shift for that direction.", "Wavevectors q are in the reciprocal axes of the conventional cell. After ≡ comes the shortest equivalent one.", "The remaining notes are on the crystal's structure and ground state.", "The gap in r²SCAN is typically 20 to 30% too narrow, by our tests."], "structure": {"cell": {"a": 2.685, "b": 9.093, "c": 6.656}, "sites": [["Mg", "4c", 0, 0.2601, 0.25], ["Si", "4a", 0, 0, 0], ["O", "4c", 0, 0.9272, 0.25], ["O", "8f", 0, 0.3739, 0.5557]], "relaxed_in": "r²SCAN", "starting_structure": "a calculated one from the Materials Project"}, "values": {"has_imaginary_modes": false, "highest_frequency_cm-1": 948, "optical_frequencies_at_gamma_cm-1": [207, 220, 231, 261, 294, 300, 309, 372, 403, 414, 422, 434, 450, 460, 470, 480, 498, 547, 597, 652, 661, 668, 740, 741, 761, 807, 828], "highest_longitudinal_frequency_at_gamma_cm-1": 948, "frequencies_at_zone_boundary_cm-1": {"q = (1, 0, 0) ≡ (0, 1, 0)": [110, 113, 185, 205, 213, 244, 256, 265, 327, 332, 359, 380, 389, 400, 440, 464, 475, 477, 494, 508, 554, 566, 586, 693, 736, 760, 772, 815, 821, 943], "q = (0, 0, 1/2)": [131, 131, 135, 135, 238, 238, 256, 256, 360, 360, 370, 370, 424, 424, 437, 437, 467, 467, 528, 528, 595, 595, 683, 683, 698, 698, 767, 767, 900, 900], "q = (1/2, 1/2, 0)": [138, 162, 257, 282, 332, 343, 410, 412, 427, 433, 441, 448, 451, 493, 495, 520, 527, 533, 555, 558, 592, 663, 671, 673, 683, 702, 728, 732, 761, 781], "q = (1/2, 1/2, 1/2)": [151, 151, 261, 261, 362, 362, 399, 399, 427, 427, 453, 453, 485, 485, 500, 500, 527, 527, 574, 574, 613, 613, 636, 636, 707, 707, 732, 732, 780, 780], "q = (1, 0, 1/2) ≡ (0, 1, 1/2)": [162, 162, 193, 193, 253, 253, 262, 262, 318, 318, 372, 372, 375, 375, 428, 428, 471, 471, 546, 546, 592, 592, 605, 605, 710, 710, 833, 833, 885, 885]}, "dispersion_cm-1": {"(ζ, 0, 0)": {"ζ = 0": [0, 0, 0, 207, 220, 231, 266, 294, 300, 309, 372, 403, 414, 422, 434, 450, 470, 480, 498, 541, 597, 652, 661, 668, 740, 741, 761, 807, 828, 898], "ζ = 1/2": [146, 154, 256, 282, 332, 346, 409, 418, 420, 440, 444, 451, 458, 475, 494, 515, 522, 527, 547, 569, 607, 663, 674, 677, 685, 693, 727, 728, 761, 783], "ζ = 1": [110, 113, 185, 205, 213, 244, 256, 265, 327, 332, 359, 380, 389, 400, 440, 464, 475, 477, 494, 508, 554, 566, 586, 693, 736, 760, 772, 815, 821, 943]}, "(0, ζ, 0)": {"ζ = 0": [0, 0, 0, 207, 220, 231, 261, 294, 300, 309, 403, 414, 422, 434, 449, 460, 470, 480, 498, 545, 547, 599, 652, 661, 668, 741, 761, 789, 828, 948], "ζ = 1/2": [74, 76, 181, 198, 217, 242, 253, 263, 275, 340, 384, 386, 404, 410, 463, 464, 473, 495, 497, 508, 557, 589, 590, 675, 730, 749, 781, 783, 827, 946], "ζ = 1": [110, 113, 185, 205, 213, 244, 256, 265, 327, 332, 359, 380, 389, 400, 440, 464, 475, 477, 494, 508, 554, 566, 586, 693, 736, 760, 772, 815, 821, 943]}, "(0, 0, ζ)": {"ζ = 0": [0, 0, 0, 220, 231, 261, 280, 294, 307, 309, 372, 403, 414, 422, 434, 450, 460, 480, 498, 547, 597, 628, 652, 668, 710, 740, 741, 807, 828, 936], "ζ = 1/4*": [59, 65, 134, 186, 220, 247, 260, 292, 309, 348, 372, 418, 419, 423, 429, 430, 461, 475, 509, 542, 591, 621, 654, 678, 709, 722, 749, 787, 861, 927], "ζ = 1/2": [131, 131, 135, 135, 238, 238, 256, 256, 360, 360, 370, 370, 424, 424, 437, 437, 467, 467, 528, 528, 595, 595, 683, 683, 698, 698, 767, 767, 900, 900]}}, "density_of_states": {"bin_width_cm-1": 50, "percent_of_modes": [0, 0, 2, 5, 5, 7, 6, 7, 12, 10, 9, 9, 5, 7, 7, 4, 4, 2, 1]}, "mean_frequency_cm-1": 489, "mean_frequency_by_element_cm-1": {"Mg": 304, "Si": 504, "O": 546}, "debye_temperature_of_the_mean_frequency_K": 938, "widest_gap_cm-1": 0, "zero_point_energy_meV_per_atom": 90.9, "vibrational_free_energy_meV_per_atom": {"50 K": 91, "100 K": 91, "200 K": 87, "298 K": 78, "600 K": 20, "1000 K": -109}, "vibrational_entropy_J_per_K_mol_atoms": {"50 K": 0.2, "100 K": 1.4, "200 K": 6.0, "298 K": 11.3, "600 K": 24.9, "1000 K": 36.6}, "isochoric_heat_capacity_J_per_K_mol_atoms": {"50 K": 0.6, "100 K": 3.4, "200 K": 10.7, "298 K": 16.0, "600 K": 22.0, "1000 K": 23.8}, "isochoric_specific_heat_at_298_K_J_per_g_K": 0.795, "mean_on_site_force_constant_N_per_m": {"Mg": 161, "Si": 481, "O": 307}, "rms_displacement_along_one_axis_at_298_K_Å": {"Mg": 0.078, "Si": 0.051, "O": 0.058}, "rms_displacement_along_one_axis_at_0_K_Å": {"Mg": 0.053, "Si": 0.038, "O": 0.047}, "rms_displacement_by_axis_at_298_K_Å": {"Mg": {"a": 0.062, "b": 0.067, "c": 0.1}, "Si": {"a": 0.049, "b": 0.052, "c": 0.051}, "O": {"a": 0.058, "b": 0.059, "c": 0.058}}}, "measured": ["Measured on MgSiO3 (phase not stated): Debye temperature 710 K.", "Measured on MgSiO3 (enstatite, Pbca): Debye temperature 719 K.", "Measured on MgSiO3 (enstatite, Pbca): heat capacity 82.1 J/(mol K), or 16.4 J/(K·mol of atoms) (298 K).", "Measured on MgSiO3 (Pbca): heat capacity 83.1 J/(mol K), or 16.62 J/(K·mol of atoms) (298.15 K, evaluated compilation).", "Measured on MgSiO3 (orthorhombic enstatite, Pbca): heat capacity 82.1 J/(mol K), or 16.4 J/(K·mol of atoms) (300 K).", "Measured on MgSiO3 (R-3): highest zone-centre phonon 802 cm⁻¹ (powder, 293 K, Raman spectroscopy).", "Measured on MgSiO3 (enstatite, Pbca): standard entropy 67.86 J/(mol K) (298 K).", "Measured on MgSiO3 (enstatite, Pbca): standard entropy 67.9 J/(mol K) (298 K).", "Measured on MgSiO3 (phase not stated): standard entropy 16.22 cal/(mol K) (298 K)."], "ground_state": {"method": "r²SCAN", "program": "dft", "energy_above_hull_meV_per_atom": 246, "magnetic_order": "none"}, "notes_on_the_results": {"notes": ["The zone's boundary is listed only where a wave doubles the cell. The softest mode there has 65% of its kinetic energy on O and 33% on Si, and moves the atoms mostly along c.", "The spectrum has no gap wider than 6 cm⁻¹.", "The remaining notes are on the crystal's structure and ground state.", "The crystal lies 246 meV per atom above another structure of this formula, a measured one (COD 1548551) in space group P2_1/c."]}, "run_times": {"this_property": ["r²SCAN single point, 48 runs: from 9 s (10 atoms, 160 k-points) to 24 s (20 atoms, 80 k-points) on 4 vCPUs (AMD EPYC), summing to 14 min.", "r²SCAN single point, 50 runs (40 atoms, 40 k-points): 11 to 19 s each on 16 vCPUs, summing to 12 min.", "r²SCAN DFPT permittivity and Born charges with their ground state (10 atoms, 120 k-points, further k-points of its own for the field's response): 8 s on 4 vCPUs (AMD EPYC 9R45).", "phonopy, phonon spectrum and thermal properties from given force constants (10 atoms): 4 s on 4 vCPUs (AMD EPYC).", "phonopy, phonon density of states from given force constants (10 atoms): 3 s on 4 vCPUs (AMD EPYC).", "phonopy, phonon dispersion from given force constants (10 atoms): 2 s on 4 vCPUs (AMD EPYC).", "Together these used 4.1 vCPU-hours."]}}